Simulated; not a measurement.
{"formula": "TlOsCl5", "space_group": "P-1", "property": "refractive index and optical absorption", "method": {"name": "r²SCAN+rVV10 by independent particles, moved to HSE06's gap, without excitons, local fields, phonons or spin–orbit coupling", "program": "dft", "known_error": "We have no test on magnets, and in our tests on 54 other crystals with direct gaps over 1.2 eV, it missed the refractive index measured below the gap by 3% on average."}, "notes": ["Spin–orbit coupling, which is left out, may change the gap and this spectrum.", "The onsets share the error of HSE06's gap. In our one test on a magnet of a 4d or 5d metal HSE06's gap was about 2 eV wider than the measured one, and in 44 magnetic insulators of 3d metals it missed by 0.7 eV on average.", "Coordinates of k are in the reciprocal axes of the conventional cell.", "The remaining notes are on the crystal's structure and ground state.", "The ground state's two gaps alone don't show whether spin–orbit coupling has inverted the bands.", "Without a U, the gap in r²SCAN+rVV10 of a compound with moments on an open d shell can be several times too narrow.", "With spin–orbit coupling a gap in r²SCAN+rVV10 is usually too narrow, unless the bands are inverted, so it needn't be nearer the real one than the gap without.", "The magnetic orders were compared without spin–orbit coupling, which is strong on Os, and can change which is lowest.", "r²SCAN+rVV10 can choose the wrong magnetic order, or give one to a crystal that really has none."], "caution": "Some of these results are doubtful; see the notes after them.", "values": {"refractive_index_at_long_wavelengths": 2.36, "electronic_permittivity": 5.55, "refractive_index_at_589_nm": 2.7, "refractive_index_at_589_nm_by_polarisation": {"at 41° from a": 2.46, "at 14° from b": 2.73, "at 45° from c": 2.89}, "birefringence_at_long_wavelengths": 0.185, "birefringence_at_589_nm": 0.426, "abbe_number": null, "onset_of_direct_absorption_at_1_per_μm_eV": 1.65, "onset_above_band_gap_eV": 0.28, "onset_of_direct_absorption_at_10_per_μm_eV": 2.29, "direct_absorption_at_589_nm_per_μm": 5.0, "efficiency_of_an_ideal_solar_cell_0.5_μm_thick_by_direct_absorption_percent": 23.9}, "structure": {"cell": {"a": 6.51, "b": 6.923, "c": 8.649, "alpha": 77.34, "beta": 68.95, "gamma": 72.79}, "sites": [["Tl", "2i", 0.1629, 0.5343, 0.7231], ["Os", "1a", 0, 0, 0], ["Os", "1f", 0.5, 0, 0.5], ["Cl", "2i", 0.1359, 0.0436, 0.7039], ["Cl", "2i", 0.2396, 0.1743, 0.0216], ["Cl", "2i", 0.2534, 0.6872, 0.0261], ["Cl", "2i", 0.3463, 0.3129, 0.367], ["Cl", "2i", 0.3707, 0.8235, 0.3717]], "relaxed_in": "r²SCAN+rVV10", "starting_structure": "a calculated one from the Alexandria database"}, "ground_state": {"method": "r²SCAN+rVV10", "program": "dft", "energy_above_hull_meV_per_atom": 46, "magnetic_order": "ferrimagnetic"}, "notes_on_the_results": {"notes": ["Every transition is moved up by 1.04 eV, which makes the least direct gap 1.51 eV, as in HSE06. The band gap in HSE06 is 1.37 eV, and without a phonon or the flip of a spin nothing is absorbed between the two.", "The transition across r²SCAN+rVV10's least direct gap, at the zone-boundary point k = (0.5, 0, 0), is forbidden or nearly so: its Kane energy 2|p|²/m is under 0.01 eV. The first transition at that point whose mean Kane energy is 1 eV or more lies 2.69 eV higher.", "Some polarisation reaches 1 per μm at 1.60 eV, and at 1.79 eV all of them do, a spread of 0.19 eV. The first polarisation lies at 51° from a and the last at 32° from b, 87° apart.", "Up to 9 eV, the mean ε₂, smoothed by 0.1 eV, has peaks of 2.7 at 2.4 eV, 6.0 at 3.4 eV and 7.1 at 8.0 eV.", "Light of 589 nm lies above the direct gap, so the index there is the real part of a complex one, which we haven't tested and which can change fast with the wavelength. The mean index doesn't rise from 656 nm to 486, where it is 2.70 and 2.37, so it has no Abbe number.", "Sunlight (AM1.5G) offers 33.9 mA/cm² above the band gap of 1.37 eV, of which a film 500 nm thick on a mirror, with no reflection at its front, absorbs 24.4 by direct transitions. With only the radiative loss of a perfect absorber with that gap, a film's efficiency would be 23.9%. That is as uncertain as the absorption near the edge.", "The shift exceeds the gap that it corrects, so the strength of the absorption near the edge is uncertain. Where that absorption is strong, the index is uncertain too, even at long wavelengths. In a magnet one shift for all transitions is crude, and those within an ion's own shell, which colour many such crystals, are missing. With Tl, spin–orbit coupling could lower the edge by anything from almost nothing to about 1.2 eV, and no value from this spectrum is corrected for that. If p, d or f levels of Tl and Os form a band edge, spin–orbit coupling mixes them, which can brighten a weak or forbidden transition, though not one that parity forbids, and can shrink the spread between polarisations.", "The remaining notes are on the crystal's structure and ground state.", "The crystal's relaxation began in space group C2/c with 14 atoms in the primitive cell, and didn't keep that symmetry.", "Its opposed Os moments are equal, as in an antiferromagnet, and it counts as ferrimagnetic only because no symmetry relates their sites.", "Against the structure on which the magnetic orders were first compared, the lowest one's relaxation strains the crystal by up to 15.1% and shifts atoms by up to 0.94 Å."]}, "run_times": {"this_property": ["HSE06 single point with band energies (14 atoms, 24 k-points, bands at 5 k-points, spin-polarised): 71 s on 16 vCPUs (Intel Xeon).", "r²SCAN+rVV10 single point with independent-particle optics (14 atoms, 120 k-points, 60-point k-mesh for the optics, 138 bands, k·p interpolation between the k-points, spin-polarised): 60 s on 16 vCPUs (Intel Xeon).", "r²SCAN+rVV10 single point with independent-particle optics (14 atoms, 120 k-points, 1 k-point for the optics, 28 empty bands, spin-polarised): 64 s on 16 vCPUs (Intel Xeon).", "Together these used 52 vCPU-minutes."]}}